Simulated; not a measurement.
{"formula": "ThNCl", "space_group": "P4/nmm", "property": "infrared spectrum", "method": {"name": "r²SCAN, from the harmonic vibrations at Γ and the Born charges", "program": "dft", "known_error": "In our tests of r²SCAN on 200 measured infrared and Raman lines of 41 crystals, half of the frequencies were within 1.6% and nine in ten within 7%, soft ones worst, but no intensity was compared with a measurement."}, "notes": ["By symmetry, the optical modes are 2A1g + B1g + 3Eg, seen in Raman spectra alone; and 2A2u + 2Eu, seen in infrared spectra alone.", "Only a few kinds of bond are examined in naming a mode's motion, so it may also stretch others.", "The lines are at their harmonic, transverse frequencies. Stability away from Γ wasn't calculated. Intensities are areas, averaged over directions and for a mole of the formula as it's written. A relative one has the largest as 100, and is null where symmetry forbids the line. Brackets give the direction of the field that is absorbed. Only the main shares of the kinetic energy are given.", "The values leave out spin–orbit coupling.", "The remaining notes are on the crystal's structure and ground state.", "The gap in r²SCAN is typically 20 to 30% too narrow, by our tests."], "values": {"infrared_active_lines": 4, "strongest_line_cm-1": 369, "its_intensity_km_per_mol": 2727, "total_intensity_km_per_mol": 3547, "highest_polar_longitudinal_frequency_cm-1": 633, "lines": [{"frequency_cm-1": 93, "symmetry": "Eu (⊥ c)", "relative_intensity": 10, "raman_active": false, "kinetic_energy": "Cl 87%"}, {"frequency_cm-1": 112, "symmetry": "Eg", "relative_intensity": null, "raman_active": true, "kinetic_energy": "Th 100%"}, {"frequency_cm-1": 151, "symmetry": "A2u (∥ c)", "relative_intensity": 6, "raman_active": false, "kinetic_energy": "Cl 86%"}, {"frequency_cm-1": 174, "symmetry": "Eg", "relative_intensity": null, "raman_active": true, "kinetic_energy": "Cl 100%"}, {"frequency_cm-1": 175, "symmetry": "A1g", "relative_intensity": null, "raman_active": true, "kinetic_energy": "Th 81%, Cl 19%"}, {"frequency_cm-1": 213, "symmetry": "A1g", "relative_intensity": null, "raman_active": true, "kinetic_energy": "Cl 81%, Th 19%"}, {"frequency_cm-1": 369, "symmetry": "Eu (⊥ c)", "relative_intensity": 100, "raman_active": false, "kinetic_energy": "N 95%", "motion": "stretches Th–N"}, {"frequency_cm-1": 387, "symmetry": "B1g", "relative_intensity": null, "raman_active": true, "kinetic_energy": "N 100%", "motion": "stretches Th–N"}, {"frequency_cm-1": 544, "symmetry": "Eg", "relative_intensity": null, "raman_active": true, "kinetic_energy": "N 100%", "motion": "stretches Th–N"}, {"frequency_cm-1": 572, "symmetry": "A2u (∥ c)", "relative_intensity": 14, "raman_active": false, "kinetic_energy": "N 95%", "motion": "stretches Th–N"}]}, "structure": {"origin_choice": 2, "cell": {"a": 4.089, "c": 7.01}, "sites": [["Th", "2c", 0.25, 0.25, 0.1646], ["N", "2a", 0.75, 0.25, 0], ["Cl", "2c", 0.25, 0.25, 0.6227]], "relaxed_in": "r²SCAN", "starting_structure": "a calculated one from the Materials Project"}, "ground_state": {"method": "r²SCAN", "program": "dft", "energy_above_hull_meV_per_atom": 0, "magnetic_order": "none"}, "notes_on_the_results": {"notes": ["The Born charges, as means over directions and each element's atoms, are 5.25 for Th, −3.67 for N and −1.58 for Cl. A line's dipole needn't follow from the mean Born charges, since their principal values run from −4.32 to −2.37 for N."]}, "run_times": {"this_property": ["r²SCAN DFPT Γ-point phonons, permittivity and Born charges with their ground state (6 atoms, 72 k-points, further k-points of its own for the field's response): 15 s on 4 vCPUs (AMD EPYC 9R45)."]}}